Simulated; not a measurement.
{"material": "amorphous HfAl₂O₅", "defect": "interstitial H", "method": "These results are calculated by density functional theory, in the hybrid HSE06 unless a key names another functional. The film is modelled by 6 periodic cells, with no surface, which were chosen from 8 for a low energy and a wide gap. First the learned potential PET-MAD-S 1.6 quenched them from the melt at about 70 K/ps, with springs to keep hot anions from pairing. r²SCAN then aged each by keeping whichever of over 100 local disturbances lowered it, and r²SCAN+rVV10 relaxed it to zero stress. Plain r²SCAN then relaxed its atoms once more. Each site is a random hollow of a cell. The film only relaxes about the defect, and isn't melted or annealed with it, so an impurity that was there during growth may be bonded otherwise. The search can move the defect by a bond or more, and to another place at each charge. Our plane-wave PAW DFT code relaxed each charge at fixed volume and spin, first in r²SCAN (500 eV) from distorted starts and from the neighbouring charges' structures, and then in HSE06 (450 eV) from the best of those, at the k-point (¼, ¼, ¼), with Γ too for the band edges. Spin–orbit coupling and zero-point motion are left out. Charged cells have Kumagai and Oba's correction, and vertical levels that of Gake et al., both in our own code, with the film's dielectric constants from perturbation theory in r²SCAN, at Γ in one to three of its cells.", "known_error": "In our tests, mostly on vacancies, H and main-group guests in oxides and nitrides, a site's thermodynamic level in HSE06 moved by 0.05 eV in VASP at the same structures (root mean square), by 0.2 in a cell four times as large, and by 0.2 with 60% more starts, which moved a mean of six sites by 0.1. Most hardly moved, and a few by 1 eV or more. Those starts moved HSE06's vertical levels by 0.4 eV, and formation energies in both HSE06 and r²SCAN by 0.2, apart from two sites in Si₃N₄. Where we compared them, HSE06's gaps of such cells lay from about 1.5 eV under measured ones (SiO₂ and AlN) to about 1 over (Nb₂O₅), so whether a level near an edge is in a real film's gap isn't settled.", "check_against_measurements": "In HSE06, eleven vertical levels in amorphous oxides were 0.9 eV from measured absorption, photoemission and detrapping energies (root mean square), which misses our bar of 0.6, though an absorption also has the attraction that these leave out. The error in a change was 1.2 eV, against 2.1 for predicting none. HSE06's thermodynamic levels in two silicate glasses failed against redox potentials in melts: under 80% of pairs were in order, and changes were worse than predicting none. A melt compensates each charge and these cells don't, and the errors follow the defect's charge, by about 1 eV for each unit.", "definitions": "A level is the Fermi level at which two relaxed charges are equal in energy, whatever barrier lies between them. A vertical level keeps the atoms of its first charge, and has no attraction between electron and hole. Each method's edges are its own highest filled and lowest empty levels of the same cell with nothing added. They can be tail states, and they and the film's own traps can lie on the miscoordinated atoms that a fast quench leaves. U is the level at which a charge gains an electron less that at which it loses one. It is given only at sites where every carrier is on or beside the defect, so its mean needn't be the difference of the mean levels. A carrier counts as spread if under about half of it lies in a sphere of 15 atoms' volume. So small a cell can't hold a shallow, hydrogen-like state. A state with no unpaired electron is spin-restricted. Each method has its own state of each charge, which is the lowest that it found, except that one with a spread carrier has to be 0.7 eV lower to count, and one with a carrier trapped elsewhere 0.5 eV. Charges that weren't tried can be lower, as the film itself can trap further carriers. A bond is any contact within 0.45 Å of the covalent radii's sum that no third atom bridges at over 80°. Formation energies have the Fermi level at the method's own valence edge, and exchange atoms with H₂ molecules. They leave out what the glass itself gained, where undoing the defect shows a gain. An atom's spin or share is that in its Voronoi cell.", "charges_tried": ["+1", "0", "−1"], "site": "2 of 12", "place_angstrom": [1.19, 5.85, 9.19], "the_host_cells_atoms_by_number_of_bonds_in_r2scan": {"Al": {"4": 13, "5": 8, "6": 7}, "Hf": {"6": 6, "7": 7, "8": 1}, "O": {"2": 2, "3": 49, "4": 19}}, "structure_before_relaxing_made_from_the_r2scan_host": {"lattice_angstrom": [[10.732, -0.236, -0.228], [-0.23, 10.615, 0.02], [-0.227, 0.023, 10.949]], "positions_angstrom": {"Al1": [4.7, 9.43, 9.65], "Al2": [2.92, 1.14, 8.83], "Al3": [5.49, 3.4, 0.52], "Al4": [5.31, 6.59, 3.25], "Al5": [2.24, 4.52, 8.93], "Al6": [5.73, 9.26, 7.14], "Al7": [6.22, 8.2, 0.74], "Al8": [2.58, 7.55, 4.81], "Al9": [5.25, 9.54, 4.17], "Al10": [9.05, 7.23, 0.06], "Al11": [7.95, 2.32, 3.15], "Al12": [4.5, 2.11, 3.25], "Al13": [7.86, 7.38, 3.32], "Al14": [5.04, 6.18, 6.59], "Al15": [5.91, 1.43, 9.15], "Al16": [9.43, 2.27, 7.7], "Al17": [-0.6, 1.37, 5.15], "Al18": [4.65, 0.27, 1.13], "Al19": [2.67, 4.89, 3.55], "Al20": [5.08, 3.78, 8.22], "Al21": [10.55, 3.86, 3.59], "Al22": [0.62, 2.43, 10.45], "Al23": [8.09, 4.91, 1.52], "Al24": [1.06, 1.83, 2.57], "Al25": [8.66, 4.99, 9.36], "Al26": [5.43, 4.01, 4.84], "Al27": [6.66, 6.83, 8.88], "Al28": [0.74, 5.28, 6.14], "Hf29": [8.53, -0.19, 9.1], "Hf30": [0.55, 10.45, 7.16], "Hf31": [2.9, 3.01, 6.3], "Hf32": [6.69, 1.67, 5.87], "Hf33": [3.79, 6.57, 0.07], "Hf34": [2.6, 7.97, 8.03], "Hf35": [10.46, 7.96, 4.89], "Hf36": [9.47, 9.7, 1.72], "Hf37": [1.23, 9.52, 10.48], "Hf38": [2.37, 10.08, 3.18], "Hf39": [0.43, 5.35, 0.76], "Hf40": [8.85, 2.06, 0.38], "Hf41": [9.8, 7.6, 8.19], "Hf42": [8.47, 5.2, 6.17], "O43": [7.37, 1.32, 10.04], "O44": [5.61, 3.12, 9.79], "O45": [8.56, 1.0, 2.12], "O46": [9.34, 3.96, -0.15], "O47": [6.26, 10.12, 8.63], "O48": [1.96, 6.53, 0.77], "O49": [9.52, 6.05, 1.44], "O50": [4.96, 7.33, 1.59], "O51": [9.13, 8.64, 3.42], "O52": [10.24, 9.81, 8.72], "O53": [1.07, 6.51, 4.94], "O54": [5.51, 7.72, 10.0], "O55": [2.69, 1.59, 3.19], "O56": [4.2, 3.96, 3.42], "O57": [10.38, 6.22, 6.79], "O58": [1.9, 4.11, 4.96], "O59": [4.45, 4.78, 0.48], "O60": [4.18, 9.16, 7.9], "O61": [0.35, -0.11, 5.1], "O62": [10.02, 4.21, 5.24], "O63": [8.95, 3.92, 7.9], "O64": [4.89, 0.15, 2.99], "O65": [1.16, 4.1, 10.24], "O66": [5.64, 5.45, 8.22], "O67": [8.44, 1.53, 4.71], "O68": [5.61, 9.82, 0.44], "O69": [3.46, 6.46, 3.61], "O70": [-0.24, 8.7, 0.62], "O71": [7.01, 5.95, 2.56], "O72": [1.09, 4.65, 2.64], "O73": [3.33, 3.12, 8.55], "O74": [2.4, 1.25, 7.08], "O75": [1.44, 8.68, 6.45], "O76": [8.18, 8.29, 9.41], "O77": [8.15, 6.2, 7.97], "O78": [7.16, 3.35, 1.19], "O79": [6.3, 2.51, 3.73], "O80": [7.91, 8.2, 1.21], "O81": [7.03, 3.76, 5.82], "O82": [9.57, 8.8, 6.56], "O83": [0.73, 0.12, 2.37], "O84": [0.29, 2.5, 1.15], "O85": [4.73, 2.02, 1.36], "O86": [9.45, 0.06, -0.01], "O87": [5.92, 10.25, 5.67], "O88": [3.42, 6.95, 6.39], "O89": [2.99, 6.09, 9.05], "O90": [5.65, 2.14, 7.56], "O91": [9.93, 6.18, 9.88], "O92": [-0.16, 1.77, 6.82], "O93": [1.49, 4.33, 7.38], "O94": [4.53, 2.18, 5.2], "O95": [6.24, 8.18, 3.67], "O96": [9.89, 1.83, 9.33], "O97": [4.4, 0.63, 9.7], "O98": [8.98, 3.76, 2.75], "O99": [2.82, 10.04, 1.22], "O100": [1.99, 10.06, 8.61], "O101": [8.11, 1.12, 7.39], "O102": [6.15, 7.59, 7.14], "O103": [7.46, 5.95, 10.43], "O104": [1.76, 1.18, 10.21], "O105": [3.13, 8.56, 10.18], "O106": [1.31, 8.53, 3.74], "O107": [0.9, 7.92, 9.18], "O108": [0.13, 2.37, 3.92], "O109": [3.63, 9.02, 4.52], "O110": [5.69, 5.81, 4.9], "O111": [8.69, 6.62, 4.74], "O112": [4.43, 4.34, 6.48], "H113": [1.19, 5.85, 9.19]}}, "gap_in_hse06_ev": 5.89, "gap_in_r2scan_ev": 4.81, "levels": [{"charges": "+1/0", "above_valence_edge_in_hse06_ev": 5.41, "below_conduction_edge_in_hse06_ev": 0.47, "above_valence_edge_in_r2scan_ev": 4.5, "notes_on_hse06": ["Here a carrier lies mainly on the film's atoms beyond the defect's first neighbours at charge 0, in a trap that the film has anyway or that the defect made."]}, {"charges": "0/−1", "above_valence_edge_in_hse06_ev": 2.73, "below_conduction_edge_in_hse06_ev": 3.15, "above_valence_edge_in_r2scan_ev": 1.77, "notes_on_hse06": ["Here a carrier lies mainly on the film's atoms beyond the defect's first neighbours at charge 0, in a trap that the film has anyway or that the defect made."]}, {"charges": "+1/−1", "above_valence_edge_in_hse06_ev": 4.07, "below_conduction_edge_in_hse06_ev": 1.81, "above_valence_edge_in_r2scan_ev": 3.13}], "vertical_levels": [{"from_charge": "−1", "to_charge": "0", "above_valence_edge_in_hse06_ev": 0.08, "below_conduction_edge_in_hse06_ev": 5.81}], "states_in_hse06": [{"charge": "+1", "unpaired_electrons": 0, "carriers": "on or beside the defect", "lowest_of_the_charges_tried_at_fermi_levels": "below 4.07 eV", "formation_energy_in_hse06_ev": -3.3, "formation_energy_in_r2scan_ev": -2.42, "correction_included_in_hse06_ev": 0.15, "bonds_of_the_added_H": "O at 0.98 Å", "unpaired_electrons_tried_in_either_method": [0], "starts": {"HSE06": 1, "r²SCAN": 24}, "largest_force_ev_per_angstrom": 0.025, "relaxed_positions_of_atoms_that_moved_over_0.15_angstrom": {"O48": [1.9, 6.45, 0.61], "H113": [0.92, 7.12, 9.89]}}, {"charge": "0", "unpaired_electrons": 1, "carriers": "some trapped elsewhere in the film", "formation_energy_in_hse06_ev": 2.12, "formation_energy_in_r2scan_ev": 2.08, "bonds_of_the_added_H": "O at 1.00 Å", "atoms_with_most_spin": [{"atom": "Hf29", "spin": 0.27, "from_the_added_atom_angstrom": 4.6, "bonds": "O at 2.04, O at 2.08, O at 2.14, O at 2.15, O at 2.20, O at 2.21, O at 2.44 Å"}, {"atom": "Hf41", "spin": 0.26, "from_the_added_atom_angstrom": 2.4, "bonds": "O at 2.06, O at 2.11, O at 2.13, O at 2.16, O at 2.17, O at 2.19, O at 2.49 Å"}], "other_minima": [{"uncorrected_energy_over_this_in_hse06_ev": 0.6, "unpaired_electrons": 1, "carriers": "on or beside the defect"}, {"uncorrected_energy_over_this_in_hse06_ev": 0.88, "unpaired_electrons": 1, "carriers": "on or beside the defect"}], "unpaired_electrons_tried_in_either_method": [1], "starts": {"HSE06": 3, "r²SCAN": 24}, "largest_force_ev_per_angstrom": 0.023, "relaxed_positions_of_atoms_that_moved_over_0.15_angstrom": {"Hf35": [10.48, 7.81, 4.83], "Hf38": [2.24, 10.15, 3.34], "Hf39": [0.4, 5.2, 0.78], "Hf41": [9.57, 7.82, 8.03], "O57": [10.32, 6.33, 6.66], "O61": [0.77, 0.1, 4.98], "O76": [8.21, 8.29, 9.57], "O82": [9.72, 8.93, 6.31], "H113": [0.52, 7.11, 9.66]}}, {"charge": "−1", "unpaired_electrons": 0, "lowest_of_the_charges_tried_at_fermi_levels": "above 4.07 eV", "formation_energy_in_hse06_ev": 4.85, "formation_energy_in_r2scan_ev": 3.85, "correction_included_in_hse06_ev": 0.09, "bonds_of_the_added_H": "Al at 1.69, Al at 1.79, Hf at 2.25 Å", "unpaired_electrons_tried_in_either_method": [0], "starts": {"HSE06": 1, "r²SCAN": 18}, "largest_force_ev_per_angstrom": 0.028, "relaxed_positions_of_atoms_that_moved_over_0.15_angstrom": {"Al5": [1.98, 4.58, 8.74], "Al16": [9.86, 2.54, 7.7], "Al19": [2.48, 5.0, 3.95], "Al26": [5.57, 4.01, 4.78], "Al28": [0.72, 5.1, 6.38], "Hf30": [0.62, 10.35, 7.06], "Hf31": [3.24, 2.77, 6.09], "Hf32": [6.85, 1.6, 6.06], "Hf34": [2.63, 7.79, 8.07], "Hf35": [10.48, 7.71, 4.88], "Hf38": [2.18, 10.03, 3.3], "O44": [5.31, 3.12, 9.83], "O53": [1.24, 6.27, 5.0], "O56": [3.94, 3.82, 3.85], "O57": [10.28, 6.24, 6.67], "O58": [1.86, 3.97, 5.36], "O59": [4.52, 4.84, 0.81], "O61": [0.59, -0.08, 4.98], "O63": [8.75, 3.9, 7.92], "O65": [1.29, 4.13, 10.35], "O72": [1.04, 4.65, 2.83], "O73": [3.19, 3.26, 8.26], "O75": [1.53, 8.5, 6.39], "O78": [7.17, 3.4, 1.01], "O79": [6.25, 2.81, 3.48], "O81": [7.11, 3.65, 5.74], "O82": [9.69, 8.77, 6.45], "O88": [3.62, 6.98, 6.39], "O89": [3.05, 5.99, 9.22], "O92": [-0.18, 1.55, 6.79], "O93": [0.59, 3.91, 7.8], "O94": [4.79, 1.86, 5.17], "O106": [1.28, 8.35, 3.75], "O110": [5.84, 5.8, 4.88], "O112": [4.58, 4.29, 6.4], "H113": [1.88, 5.77, 7.41]}}]}